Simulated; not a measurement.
{"formula": "ZnGeO3", "space_group": "R3c", "property": "point defect", "of": {"defect": "Cr on Zn's site"}, "method": {"name": "r²SCAN supercell at one k-point, searched from several starting structures in PBEsol, corrected for its size, and set against HSE06's band edges", "program": "VASP 6.6.1, with our DFT code for the band edges and the permittivity, and pydefect 0.10.1 for the correction", "known_error": "Twenty-nine levels of Ti to Cu, nearly all in tetrahedral semiconductors, were 0.2 eV from measured ones on average, but both in gaps of over 3.5 eV were 0.8 too high; formation energies were 0.5 eV off for Schottky and Frenkel pairs, nearly all in halides, and a like calculation of neutral oxygen vacancies was 0.8 eV off."}, "notes": ["Charges from +4 to 0 were calculated, in a supercell of 80 atoms whose images lie 10.0 Å apart. There, at one mean-value k-point, away from Γ, VASP relaxed 30 defect structures with PBEsol, and then, with r²SCAN, the best at each charge that the defect held. A relaxation stops, often at its first step in the second functional, once it is predicted to gain under 4 meV more in the first or 8 meV in the second, and that gain is counted. One that runs out of steps may have up to 50 meV left. The size correction (after Kumagai and Oba) uses a static permittivity of 14 to 26 by axis.", "The remaining notes are on the crystal's structure and ground state.", "The gap of an oxide of Zn, Cd, In or tetravalent Sn in r²SCAN is often half the real one."], "caution": "Some of these results are doubtful; see the notes after them.", "structure": {"cell": {"a": 5.016, "c": 13.051}, "sites": [["Zn", "6a", 0, 0, 0], ["Ge", "6a", 0, 0, 0.2238], ["O", "18b", 0.0542, 0.345, 0.2967]], "relaxed_in": "r²SCAN", "starting_structure": "a calculated one from the Open Quantum Materials Database"}, "values": {"host_band_gap_eV": 3.68, "stable_charges": [4, 3, 2, 1, 0], "further_charges_may_be_stable": true, "transition_levels": [{"charges": "+4/+3", "above_valence_band_eV": 0.2, "below_conduction_band_eV": 3.48}, {"charges": "+3/+2", "above_valence_band_eV": 0.47, "below_conduction_band_eV": 3.21}, {"charges": "+2/+1", "above_valence_band_eV": 1.07, "below_conduction_band_eV": 2.61}, {"charges": "+1/0", "above_valence_band_eV": null, "below_conduction_band_eV": null}], "formation_energy_with_fermi_level_at_valence_band_top_eV": {"+4": -4.54, "+3": -4.35, "+2": -3.88, "+1": -2.81, "0": null}, "formation_energy_with_fermi_level_in_mid_gap_eV": -0.97, "growth_for_these_energies": {"favours_the_defect": "most", "chemical_potentials_from_elements_at_0_K_eV": {"Cr": -2.18, "Zn": -0.68}, "in_equilibrium_with": ["the phases into which the crystal would decompose, in its place", "elemental Ge", "solid GeO₂ from the Materials Project", "solid Zn₂GeO₄ from Alexandria", "solid ZnCr₂O₄ from the Materials Project"]}, "unpaired_electrons": {"+4": 0, "+3": 1, "+2": 2, "+1": 3}, "capture_of_a_carrier": {"charge_before": 2, "captures": "electron", "zero_phonon_line_eV": 2.61, "relaxation_energy_eV": 0.94, "mean_phonon_energy_meV": 75, "huang_rhys_factor": 12.6, "classical_barrier_to_nonradiative_capture_eV": 0.73, "emission_peak_if_radiative_eV": 1.66, "emission_width_at_300_K_eV": 0.66}}, "ground_state": {"method": "r²SCAN", "program": "our DFT code", "energy_above_hull_meV_per_atom": 81, "magnetic_order": "none"}, "notes_on_the_results": {"notes": ["Aligned by the mean electrostatic potential, HSE06's valence-band top lies 0.96 eV below r²SCAN's, and its conduction-band bottom 0.30 eV above r²SCAN's, whose gap is 2.42 eV with the supercell's settings. Unless it is said below, a deep level stays put while those edges move, so its depth changes by that edge's shift.", "The level (+1/0) isn't given: a further electron may well be held like the one before it, but this method can't show how deeply. It isn't known whether the defect can turn negative.", "At a charge of +4, it has 6 O at 1.72 to 1.98 Å, where Zn had 6 O at 1.97 to 2.28 Å, and lies 0.3 Å off the site. At a charge of +3, with one unpaired electron and 72% of the atoms' spin on one Cr, it has 6 O at 1.72 to 2.00 Å, where Zn had 6 O at 1.97 to 2.28 Å, and lies 0.3 Å off the site. At a charge of +2, with two unpaired electrons and 89% of the atoms' spin on one Cr, it has 6 O at 1.83 to 2.01 Å, where Zn had 6 O at 1.97 to 2.28 Å, and lies 0.3 Å off the site. At a charge of +1, with three unpaired electrons and 96% of the atoms' spin on one Cr, it has 6 O at 1.99 Å, where Zn had 6 O at 1.97 to 2.28 Å, and lies 0.3 Å off the site.", "These energies put the crystal 81 meV per atom above its competing phases of other formulas, so it is taken as level with them, which narrows the chemical potentials' range or fixes them.", "At a charge of +2 the defect can capture an electron from the conduction-band bottom, which frees 2.61 eV. The atoms then move, by 1.4 amu^½ Å in mass-weighted distance, and give 0.94 eV to phonons, so the emission peaks at 1.66 eV. Of that relaxation, 0.37 eV is the correction for the cell's size, mostly for the ions' polarisation beyond it. The motion and its forces are only those within the cell. By the forces that set off that motion, the phonons' mean energy is 75 meV, and so the Huang–Rhys factor is 13. That makes the band 0.63 eV wide at half its height in the cold, and 0.66 eV at 300 K. The two states' parabolas cross 0.73 eV up, which is the classical barrier to capture without light. Any error in HSE06's gap passes into these energies. Stiff modes rule the phonons' mean energy, so the Huang–Rhys factor is a lower bound. This isn't the light of a transition within Cr's own d or f shells, which wasn't calculated. In our tests in GaN, this method's emission peaks were 0.15 to 0.9 eV too low.", "At a charge of +2 and 0 at least one starting structure didn't settle, or rearranged the whole cell, and is left out. Where Cr has a partly filled d or f shell, its levels are less sure, since r²SCAN misplaces such a shell. That near the valence-band top, and at so high a charge, (+4/+3) may not lie in the gap at all, given the error of the correction for the cell's size.", "These further numbers aren't settled. By r²SCAN's own states, at +4, +3, +2, +1 and 0, (+1/0) lies 3.02 eV inside the conduction band. A level so far inside a band says little of the defect, since one of its two states is then far from the lowest at its charge.", "These numbers aren't settled, and are only for information. With the Fermi level at the valence-band top, the formation energy came out at 0.86 eV or less at a charge of 0. A bound isn't a run's energy, but that of the next charge with a weakly bound carrier added.", "O₂ is taken as no richer than at 1000 K and 1 bar, and all else is at 0 K. With the Fermi level less than 2.81 eV above the valence-band top its energy is below zero, so it would form until it had pushed the Fermi level back. No growth is in equilibrium with so unstable a crystal. Its own atoms' chemical potentials are on average 0.08 eV higher than those that are used, and one element's may be many times that, which would shift the formation energies, but not the levels.", "The size correction reaches 2.5 eV, so the energy at a charge of +4 and +3 is less sure. The level (+4/+3) lies inside r²SCAN's own valence band, and would leave the gap if it moved with that edge to HSE06's. The level (+3/+2) lies inside r²SCAN's own valence band, and would leave the gap if it moved with that edge to HSE06's. By this method, the last hole at a charge of +4 is bound hardly more deeply, if at all, than one that traps itself in the perfect crystal, which gains perhaps 0.29 eV with its self-interaction avoided. So it may belong or pass to the host, and that charge may not be stable. Only the nearest neighbours are listed, so longer bonds may be left out. HSE06 often makes so wide a gap too narrow, by a few tenths of an eV or, in the widest, by over 2 eV, so levels may lie further from one edge or both than is given, and one just inside the true gap may be missed. The edges' error also passes into the formation energies of charged states, and of those with a shallow or localised carrier.", "The remaining notes are on the crystal's structure and ground state.", "Another structure of this formula, one from the Materials Project in space group R-3, lies 65 meV per atom below the crystal."]}, "run_times": {"this_property": ["Our DFT code, r²SCAN single point (10 atoms, 98 k-points): 5 s on 4 vCPUs (Intel Xeon 6975P-C).", "Our DFT code, HSE06 single point (10 atoms, 98 k-points): 15 s on 16 vCPUs (AMD EPYC).", "Our DFT code, r²SCAN single point with band energies (10 atoms, 6×6×6 k-mesh, bands at 4 k-points): 7 s on 4 vCPUs (AMD EPYC).", "Our DFT code, r²SCAN DFPT Γ-point phonons, permittivity and Born charges with their ground state (10 atoms, 162 k-points, further k-points of its own for the field's response): 2.2 min on 4 vCPUs (AMD EPYC 7R43).", "pydefect, finite-size charge corrections, 26 runs: 2 to 3 s each on 4 vCPUs, summing to 60 s.", "Its runs, timed or not, include those on the perfect crystal, and any on an element, but not those behind its hull of competing phases."]}}